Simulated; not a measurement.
{"formula": "MgV2O4", "space_group": "Pbcm", "property": "band gap", "method": {"name": "HSE06, without phonons or spin–orbit coupling", "program": "dft", "known_error": "In our tests on seven magnetic oxides of Ti or V, HSE06's gap was 0.9 to 2.2 eV wider than the measured one."}, "notes": ["Whether the gap is direct is judged in the zone of the magnetic cell, which is twice as large as the crystal's primitive cell and folds its bands.", "Excitations within a partly filled d shell can absorb light far below this gap.", "The remaining notes are on the crystal's structure and ground state.", "r²SCAN+U can choose the wrong magnetic order, or give one to a crystal that really has none."], "structure": {"cell": {"a": 2.876, "b": 9.657, "c": 9.734}, "sites": [["Mg", "4d", 0.2236, 0.1338, 0.25], ["V", "8e", 0.2625, 0.6194, 0.5726], ["O", "4c", 0.2135, 0.25, 0], ["O", "4d", 0.2827, 0.7865, 0.25], ["O", "8e", 0.2614, 0.5238, 0.1147]], "relaxed_in": "r²SCAN+U (U = 1 eV on V)", "starting_structure": "a calculated one from the Materials Project"}, "values": {"band_gap_eV": 2.69, "gap_type": "indirect", "least_direct_gap_eV": 2.73, "sizes_of_the_largest_moments_within_atomic_spheres_μB": {"V": 1.48}}, "measured": ["Measured on MgV2O4 (tetragonally distorted spinel, I-4m2): ordered moment 0.47 μB (for V, neutron diffraction)."], "ground_state": {"method": "r²SCAN+U", "program": "dft", "energy_above_hull_meV_per_atom": 62, "band_gap_eV": 1.3, "magnetic_order": "antiferromagnetic"}, "notes_on_the_results": {"notes": ["The remaining notes are on the crystal's structure and ground state.", "The crystal lies 62 meV per atom above another structure of this formula, one from the Materials Project in space group I4_1/a."]}, "run_times": {"this_property": ["HSE06 single point with band energies (56 atoms, 16 k-points, bands at 1 k-point, spin-polarised): 3.2 min on 32 vCPUs (Intel Xeon)."]}}